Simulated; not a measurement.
{"formula": "BeS", "space_group": "F-43m", "property": "thermal expansion", "method": {"name": "the quasi-harmonic approximation to first order (Grüneisen's relation), by finite displacements in r²SCAN", "program": "The DFT code for the forces and stresses, with our own scripts for the phonons and their sums", "known_error": "In our test of r²SCAN on 31 insulators without moments, mostly simple and all bonded in three dimensions, the mean coefficient near 300 K was typically 9% from the measured one, and nine in ten were within 20%."}, "notes": ["The phonons are frozen waves at 5 special wavevectors, in supercells of up to 8 atoms, with the crystal pulled and pushed by up to 0.8%.", "The modes and the stiffness are kept as at 0 K, so above 300 K a real crystal's coefficient usually rises further than these do.", "The full quasi-harmonic approximation, which lets the crystal soften as it swells and here, as a simplification, takes each frequency as a straight line in the strain, tends to overshoot in insulators.", "In our test, a finer set of wavevectors typically moved the Grüneisen parameter of a group of modes by under 0.1, but by up to 0.4, and its mean frequency by up to 6%.", "The listed modes are at the volume of 0 K, and their Grüneisen parameters are for pressure from all sides. A single mode's is less sure than a group's, above all at a low frequency.", "Left out are defects, melting and other changes of phase, and any anharmonicity beyond the modes' shift with strain.", "A mean coefficient is over the directions, and at one temperature unless a range is named. The bulk moduli are Reuss's bound. Those at 0 and 300 K are the static lattice's at those temperatures' volumes, so they have only the softening that comes from swelling. The modes are grouped by frequency, and their Grüneisen parameters are weighted by heat capacity. Those, the thermal pressures and any compliances are at the volume of 0 K with zero-point motion, and the mean coefficient is the thermal pressure over three times the modulus there.", "Wavevectors q are in the reciprocal axes of the conventional cell.", "The remaining notes are on the crystal's structure and ground state.", "The gap in r²SCAN is typically 20 to 30% too narrow, by our tests."], "structure": {"cell": {"a": 4.869}, "sites": [["Be", "4a", 0, 0, 0], ["S", "4c", 0.25, 0.25, 0.25]], "relaxed_in": "r²SCAN", "starting_structure": "a measured one from the Crystallography Open Database"}, "values": {"mean_linear_expansion_at_300_K_1e-6_per_K": 6.6, "mean_linear_expansion_by_temperature_1e-6_per_K": {"100 K": 1.0, "200 K": 4.2, "300 K": 6.6, "400 K": 7.9, "500 K": 8.6, "700 K": 9.3, "1000 K": 9.7, "1300 K": 9.9}, "mean_linear_expansion_from_300_to_1000_K_1e-6_per_K": 8.9, "fully_quasi_harmonic_expansion_at_300_K_1e-6_per_K": 6.8, "mean_gruneisen_parameter_at_300_K": 0.91, "mean_frequency_by_third_of_the_modes_cm-1": {"lowest": 217, "middle": 417, "highest": 572}, "gruneisen_parameter_by_third_of_the_modes": {"lowest": 0.3, "middle": 1.2, "highest": 1.4}, "part_of_mean_expansion_by_third_of_the_modes_1e-6_per_K": {"lowest": 1.1, "middle": 2.9, "highest": 2.6}, "thermal_pressure_at_300_K_MPa_per_K": 1.9, "zero_point_swelling_percent_of_volume": 1.04, "volume_at_300_K_Å3_per_atom": 14.62, "density_at_300_K_g_per_cm3": 2.33, "static_bulk_modulus_GPa": 98, "bulk_modulus_at_0_K_GPa": 94, "bulk_modulus_at_300_K_GPa": 94, "heat_capacity_at_constant_pressure_at_300_K_J_per_K_mol_atoms": 18.3, "specific_heat_at_300_K_J_per_g_K": 0.89, "calculated_wavevectors": [{"at": "q = (1/4, 1/4, 1/4)", "percent_of_zone": 12.5, "modes_as_cm-1_and_gruneisen_parameter": [[128, 0.1], [128, 0.1], [256, 1.09], [541, 1.6], [541, 1.6], [644, 0.99]]}, {"at": "q = (1/2, 0, 0)", "percent_of_zone": 12.5, "modes_as_cm-1_and_gruneisen_parameter": [[178, 0.38], [178, 0.38], [259, 1.07], [521, 1.7], [521, 1.7], [663, 0.95]]}, {"at": "q = (3/4, 1/4, 1/4)", "percent_of_zone": 37.5, "modes_as_cm-1_and_gruneisen_parameter": [[215, 0.0], [266, 0.45], [343, 0.9], [510, 1.86], [518, 1.84], [610, 1.05]]}, {"at": "q = (1/2, 1/2, 0)", "percent_of_zone": 25.0, "modes_as_cm-1_and_gruneisen_parameter": [[188, 0.04], [261, 0.57], [315, 0.92], [524, 1.74], [531, 1.76], [598, 1.06]]}, {"at": "W", "percent_of_zone": 12.5, "modes_as_cm-1_and_gruneisen_parameter": [[281, 0.24], [291, 0.2], [332, 1.07], [504, 1.98], [528, 1.83], [573, 1.09]]}]}, "measured": ["The measured bulk modulus is 105 GPa, by compression (quoted by Ayirizia et al., Materials, 2021).", "Measured: bulk modulus 105 GPa.", "Measured: density 2.36 g/cm³ (ZnS type).", "Measured: density 2.36 g/cm³ (cubic, 298 K).", "Measured: heat capacity 34 J/(mol K) (298 K)."], "ground_state": {"method": "r²SCAN", "program": "dft", "energy_above_hull_meV_per_atom": 0, "magnetic_order": "none"}, "notes_on_the_results": {"notes": ["The wavevectors were chosen by the learned potentials PET-OMAD and PET-MAD, which give 6.1 and 6.2 × 10⁻⁶/K for the mean coefficient, on structures that the potentials relaxed and DFT didn't. In our tests such a set typically missed a denser one's mean coefficient by 1%, and one time in ten by 4%.", "No mode at these wavevectors has a negative Grüneisen parameter.", "In DFT the crystal has no imaginary mode at the wavevectors that were calculated for these numbers, near the volume that zero-point motion gives it. It is stable throughout the zone in the learned potentials PET-OMAD, PET-MAD and PET-OMat, on structures that the potentials relaxed and DFT didn't.", "A separate calculation of its harmonic spectrum, by frozen waves, found no imaginary mode at its own wavevectors."]}, "run_times": {"this_property": ["The learned potential PET-OMAD, relaxation, and quasi-harmonic phonons in supercells (2-atom unit cell): 31 s on 4 vCPUs (AMD EPYC).", "The learned potential PET-MAD, relaxation, and quasi-harmonic phonons in supercells (2-atom unit cell): 48 s on 4 vCPUs (AMD EPYC).", "The learned potential PET-OMat, relaxation, and quasi-harmonic phonons in supercells (2-atom unit cell): 18 s on 4 vCPUs (AMD EPYC).", "r²SCAN single point, 26 runs: from 3 s (2 atoms, 9×9×9 k-mesh) to 7 s (8 atoms, 96 k-points) on 4 vCPUs (AMD EPYC), summing to 2.4 min.", "Together these used 16 vCPU-minutes."]}}